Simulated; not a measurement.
{"defect": "interstitial O", "place": "7.2 Å into the Ge from interface 2, the lower (001) face of Ge under HfO₂", "stack": "HfO₂ on Ge(001)", "series": ["interstitial O in a stack of HfO₂ on Ge(001), by its depth at interface 1, the upper (001) face of Ge under HfO₂"], "model": "The clean cell has 215 atoms and is 11.4 × 11.4 Å in the plane. It repeats 15 Å of Ge and 13 Å of amorphous HfO₂, with no vacuum. The cell is a periodic stack of 15 Å of Ge(001), at its own r²SCAN lattice in the plane, and 13 Å of amorphous HfO₂, of about 10.0 g/cm³. The channel's two faces have 24 Ge–O and 4 Ge–H bonds, and 2 Ge–Ge between their own atoms. The film has just enough oxygen to close every shell. The learned potentials NEP89 and PET-MAD melted the film and cooled it over about 160 ps, with restraints that kept the faces' chosen bonds, the layers and a small dipole, and kept it from crystallising. It was chosen from several such quenches for a clean gap and a weak field in the channel, in r²SCAN. r²SCAN made and undid 12 defects in it, to let it settle, and relaxed its atoms and its period. A real interface has many local structures, and this is only one model.", "method": "Plane-wave PAW DFT in our DFT code, with waves that fade out about a cutoff of 510 eV and end at 561, the one k-point (¼, ¼, ¼) and 0.01 eV of Gaussian smearing. The meta-GGA r²SCAN and the screened hybrid HSE06 each relaxed all the atoms, at a fixed lattice. The learned potential PET-MAD, which knows no charge, relaxed 68 starts near this site and proposed 32 forms. Rough neutral single points, and then the relaxed states' orbitals, suggested which charges could be stable with the Fermi level between about -0.2 and 1.2 eV on HSE06's scale below. No charge past ±4 was tried, nor past ±2 in a cell that differs from the clean one only by an O atom or an added H. r²SCAN relaxed the likeliest forms, and some that were built by rule, with the charge +1, 0, −1 or −2. In each charge that it held, it also relaxed any new form among the lowest two that another learned potential found from those forms and 32 or more distortions. That search had two rounds, whose starts and forms are counted together, repeats included. The second had more and other distortions, and handed up to twice as many forms to r²SCAN. HSE06 relaxed the lowest of them and further starts, with the charge +1, 0, −1 or −2. Each charge's lowest state was then solved again, in every functional, with a free spin and a search for lower electronic states. A charge counts only if it stays at the defect. Its periodic images are removed by this study's own solution of Komsa and Pasquarello's model, with a Gaussian charge and a fitted dipole between layers of calculated permittivity, lined up at the far atoms. As a check, HSE06 relaxed each state again in a cell of twice the area, without that search. A layer's band edges are calculated apart, in the same functional on a k-mesh, and lined up by the potential at its inner atoms. They are the bulk material's, and lack a thin layer's confinement, though a monolayer's are those of the lone sheet. A crystal's have r²SCAN's shift from spin–orbit coupling, which nothing else has, and a glass's lie in the tails of its bands. No energy has vibrations or temperature.", "known_errors": "Against 10 measured levels of dangling bonds at Si and SiC under SiO₂, HSE06 was 0.58 eV off on average (28% of the gap). That failed our check, as it did no better between like cases than predicting no change. On Si its +1/0 levels were on average 0.31 eV too low (28%), and its 0/−1 levels 0.13 eV too high (12%). On SiC those of a C adatom over a second-layer C, which may not be the measured centre, were 2.01 eV too high (62%). Against 46 measured levels of main-group defects in bulk crystals, placed in the middle of such stacks' channels, HSE06 gave a value for 43, and was 0.13 eV off on average (7% of the gap). That missed our marks, but beat predicting no change between like cases. Against 24 measured levels of transition metals placed likewise, HSE06 was 0.18 eV off on average (13% of the gap). That passed our check. Against 9 measured levels in insulators, which are less surely assigned, HSE06 gave a value for 7, and was 0.54 eV off on average (8% of the insulator's calculated gap), mostly too low. That missed our marks, but beat predicting no change between like cases. Against 36 measured valence offsets at insulators, HSE06 was 0.73 eV off on average (36% of their size), mostly too low. That missed our marks, but beat predicting no change between like cases. HSE06's isotropic hyperfine couplings were a median of 22% from 9 measured ones. That missed our marks, but beat predicting no change between like cases. This stack's HSE06 barrier for holes from Ge into amorphous HfO₂, as a mean over its interfaces, is 0.86 eV (32%) under the median of 6 laboratories' measurements, which span 0.6 eV. This stack's HSE06 barrier for electrons from Ge into amorphous HfO₂, as a mean over its interfaces, is 1.05 eV (53%) over the median of 3 laboratories' measurements. A 4×4 k-mesh moved r²SCAN's formation energies of seven defects by up to 0.03 eV (about 1%) in a stack on Si that is 12 Å wide, and a Si vacancy's by 0.18 eV (about 5%) in one of 11 Å. The search for forms had one round unless the method says two, and it can miss a lower one, above all in a glass. After one round, a harder search put some charge over 0.1 eV lower in r²SCAN in 18 of 70 random defects, by 0.55 eV on average (19% of those formation energies) and up to 1.3. After two, a third round did so in 8 of 50 others, by 0.47 eV on average (23% of those formation energies) and up to 1.0. A state with fewer than two unpaired electrons had our DFT code's light search for lower electronic states, and its standard one lowered none of 180 such states. In 139 defects, VASP's r²SCAN levels on the same structures differed by 0.02 eV on average (0.8% of the first layer's HSE06 gap).", "notes": ["In charge 0 the atoms ended in different forms in HSE06 and r²SCAN, so part of their difference is one of structure.", "None of the other charges that were tried gave HSE06 a deep level in that range. This cell can't show a shallow level.", "In the cell of twice the area, the stack rearranged far from the defect in charge 0, so that gives no check."], "conventions": "Edges, levels and orbitals count from each functional's own valence edge of Ge, where that layer comes nearest to the defect. A formation energy has the Fermi level there, and exchanges atoms with O₂ molecules. Atoms keep their numbers in the clean stack. The near atoms' places count from the defect's centre, with z across the layers. Each is at its periodic image nearest that, so a bond may cross the cell's edge. An IAO charge is an atom's charge in our DFT code's intrinsic atomic orbitals.", "band_edges_eV": {"HSE06": {"Ge": {"valence": 0.0, "conduction": 0.67}, "amorphous HfO₂": {"valence": -1.88, "conduction": 3.68}}, "HISS": {"Ge": {"valence": 0.0, "conduction": 0.93}, "amorphous HfO₂": {"valence": -2.19, "conduction": 4.17}}, "TASK": {"Ge": {"valence": 0.0, "conduction": 0.73}, "amorphous HfO₂": {"valence": -1.45, "conduction": 3.86}}, "r²SCAN": {"Ge": {"valence": 0.0, "conduction": 0.26}, "amorphous HfO₂": {"valence": -1.34, "conduction": 3.1}}, "G₀W₀ from HSE06, in the bulk crystal, on HSE06's scale, with no like correction to the defect's levels": {"known_error": "G₀W₀'s edges aren't shown to be better than the hybrids'.", "Ge": {"valence": -0.51, "conduction": 0.27}}}, "lowest held charges as the Fermi level rises through the gap of Ge": {"HSE06": ["0"], "HISS": ["0"], "TASK": ["0"], "r²SCAN": ["0"]}, "charge_states": [{"charge": "0", "formation_energy_eV": {"HSE06": -1.23, "HISS": -1.44, "r²SCAN": -1.4}, "in_HSE06": {"net_spin_moment_mu_B": 0, "atoms": [{"atom": "O216", "bonds_angstrom": {"Ge34": 1.769, "Ge42": 1.773}, "bond_angles_degrees": [137.0], "iao_charge": -0.83}, {"atom": "Ge34", "bonds_angstrom": {"O216": 1.769, "Ge25": 2.413, "Ge43": 2.415, "Ge28": 2.444}, "bond_angles_degrees": [95.1, 95.8, 111.2, 115.3, 118.3, 119.0], "iao_charge": 0.45, "iao_charge_in_the_clean_stack": 0.0}, {"atom": "Ge42", "bonds_angstrom": {"O216": 1.773, "Ge53": 2.42, "Ge37": 2.426, "Ge50": 2.447}, "bond_angles_degrees": [83.6, 110.2, 111.4, 113.1, 116.8, 117.7], "iao_charge": 0.45, "iao_charge_in_the_clean_stack": 0.0}, {"atom": "O93", "bonds_angstrom": {"Ge82": 1.709, "Hf214": 2.062}, "bond_angles_degrees": [143.4], "iao_charge": -0.8, "iao_charge_in_the_clean_stack": -0.8}, {"atom": "Hf137", "bonds_angstrom": {"O172": 2.01, "O167": 2.013, "O115": 2.048, "O211": 2.049, "O186": 2.089, "O89": 2.536}, "iao_charge": 1.53, "iao_charge_in_the_clean_stack": 1.56}, {"atom": "O111", "bonds_angstrom": {"Hf129": 1.993, "Hf142": 2.048}, "bond_angles_degrees": [159.8], "iao_charge": -0.78, "iao_charge_in_the_clean_stack": -0.79}, {"atom": "Hf160", "bonds_angstrom": {"O176": 1.993, "O183": 2.015, "O208": 2.033, "O156": 2.066, "O207": 2.259, "O184": 2.301}, "iao_charge": 1.56, "iao_charge_in_the_clean_stack": 1.55}, {"atom": "Hf119", "bonds_angstrom": {"O159": 2.006, "O195": 2.035, "O204": 2.062, "O148": 2.117, "O151": 2.248, "O190": 2.261}, "iao_charge": 1.56, "iao_charge_in_the_clean_stack": 1.56}], "new_bonds_angstrom": {"Ge34–O216": 1.77, "Ge42–O216": 1.77, "O103–Hf199": 2.55, "Hf119–O148": 2.12, "Hf131–O198": 2.27, "Hf162–O178": 2.74, "Hf166–O173": 2.47}, "broken_bonds_angstrom": {"Ge34–Ge42": 3.3, "O93–Hf137": 3.34, "O111–Hf160": 3.08, "Hf119–O125": 2.95, "Hf119–O192": 3.17, "Hf153–O198": 2.98, "O176–Hf199": 3.02}, "largest_move_of_a_host_atom_angstrom": {"within 5 Å": 0.46, "beyond": 0.68}, "included_correction_for_periodic_images_eV": 0.0, "near_atoms_angstrom": {"O216": [0.0, 0.0, 0.0], "Ge34": [-1.21, -0.44, -1.22], "Ge42": [0.69, 1.49, 0.66], "Ge53": [2.03, -0.03, 1.98], "Ge43": [-2.6, -1.69, 0.3], "Ge28": [0.33, -1.67, -2.66], "Ge37": [1.85, 2.72, -1.08], "Ge60": [0.41, -1.5, 3.12], "Ge50": [-1.0, 2.83, 1.82], "Ge39": [1.76, -2.89, -1.05], "Ge47": [3.21, -1.48, 0.4], "Ge52": [-1.05, -2.93, 1.75], "Ge25": [-2.46, 1.32, -2.3], "Ge57": [-2.44, 1.3, 3.09], "Ge29": [3.19, 1.21, -2.5], "Ge49": [-3.88, -0.13, 1.71], "Ge44": [0.34, -4.35, 0.32], "Ge82": [-1.14, 2.61, 7.4], "O89": [-2.18, 1.42, 8.36], "O93": [0.0, 3.25, 8.51], "O186": [0.49, 0.68, 10.25], "O172": [-1.7, -0.68, 10.4], "Hf137": [-1.44, 1.27, 10.78], "Hf142": [2.23, -4.63, -9.74], "Hf214": [0.2, 4.5, 10.14], "O211": [-1.51, 3.32, 10.69], "O111": [0.93, 5.17, -10.04], "Hf129": [-0.03, 3.7, -10.97], "O115": [-3.37, 1.3, 11.46], "O176": [3.49, 5.1, -10.38], "O151": [-5.27, -0.46, 11.47], "O184": [2.94, -4.15, -11.66], "O167": [-1.02, 1.08, 12.73], "O183": [1.56, 3.59, -12.34], "O148": [-5.23, -2.73, 11.81], "O190": [-3.24, -1.07, 12.81], "O204": [-4.4, 0.05, -12.76], "O195": [4.05, -1.13, 12.95], "Hf160": [3.01, 4.99, -12.31], "O156": [4.34, 3.58, -13.02], "O159": [5.65, -2.58, -13.15], "Hf119": [-5.36, -1.44, 13.48], "O207": [1.62, -5.1, -13.58], "O208": [4.12, -5.36, -13.7]}}, "higher_forms_without_the_electronic_search": {"HSE06": [{"eV_higher": 0.04, "net_spin_moment_mu_B": 0, "new_bonds_angstrom": {"Ge47–O216": 1.76, "Ge53–O216": 1.76}, "broken_bonds_angstrom": {"Ge47–Ge53": 3.32}}], "r²SCAN": [{"eV_higher": 0.16, "net_spin_moment_mu_B": 0, "new_bonds_angstrom": {"Ge34–O216": 1.77, "Ge43–O216": 1.78}, "broken_bonds_angstrom": {"Ge34–Ge43": 3.29}}]}}], "to_add_to_HSE06's_formation_energies_eV": {"with O from amorphous HfO₂ that is in equilibrium with the element Hf": 5.2}, "HSE06's levels beyond that range, without the electronic search, eV": {"0/−1": 2.51, "0/−2": 1.26}, "charges_tried_and_not_held": {"HSE06": {"+1": "a hole lay in the stack's own filled states, wholly or in part"}, "r²SCAN": {"+1": "a hole lay in the stack's own filled states, wholly or in part"}}, "agreement_of_the_functionals": {"formation_energies_of_one_sign": "1 of 1"}, "run_times": ["r²SCAN relaxation in our DFT code (215 atoms): 202 s on 16 vCPUs (AMD EPYC).", "search of the defect's forms with the learned potential PET-MAD, 2 runs (216 atoms): 259 to 305 s each on 16 vCPUs (AMD EPYC).", "r²SCAN single point with a search for lower states in our DFT code (215 atoms): 225 s on 32 vCPUs (AMD EPYC).", "r²SCAN rough single points on the proposed forms in our DFT code, 8 runs (216 atoms): 239 to 329 s each on 16 vCPUs (AMD EPYC 9755, Intel Xeon 6975P-C).", "r²SCAN relaxation in our DFT code, 26 runs (215 to 216 atoms): 13 to 38 s each on one H100.", "relaxations with a learned potential, and not DFT, 5 runs (216 atoms): 5 to 16 s each on one shared H100.", "r²SCAN single point with a search for lower states in our DFT code, 3 runs (216 atoms): 18 to 19 s each on one H100.", "HSE06 relaxation in our DFT code (215 atoms): 27 s on one H200.", "HSE06 single point with a search for lower states in our DFT code (215 atoms): 64 s on one H200.", "HSE06 relaxation in our DFT code, 7 runs (216 to 431 atoms): 22 to 87 s each on one H100.", "HSE06 single point with a search for lower states in our DFT code (216 atoms): 69 s on one H100.", "HISS single point with a search for lower states in our DFT code (216 atoms): 87 s on one H100.", "HISS single point with a search for lower states in our DFT code (215 atoms): 97 s on one H200.", "TASK single point with a search for lower states in our DFT code (216 atoms): 19 s on one H100.", "TASK single point with a search for lower states in our DFT code (215 atoms): 187 s on 32 vCPUs (AMD EPYC)."]}